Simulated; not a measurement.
{"formula": "Cs2HfF6", "space_group": "P-3m1", "property": "the electronic and static permittivities, Born charges and optical vibrations at Γ", "method": {"name": "the dielectric response, starting from the crystal as relaxed in PBE0", "program": "our DFT code", "run_in": "PBE0", "as_run": ["Our DFT code calculated the response to a field and the vibrations at Γ by perturbation theory in PBE0, for the relaxed crystal."], "by_quantity": ["birefringence: PBE0, of the electrons alone, at long wavelengths; in size", "refractive index: PBE0, of the electrons alone, at long wavelengths"], "in_general": "Perturbation theory gives the electronic permittivity and, except in most magnets, the Born charges. Where it can't take the ground state's functional, another stands in. Harmonic vibrations give the ions' part. Against measurements, r²SCAN's electronic permittivity was typically 5% off (HSE06's 2%), at worst 31% high or 66% low, and the top frequency 3%. Across 120 crystals, r²SCAN's static permittivity was typically 4% off below 20, and 21% above. Our DFT code gives the electrons' response and force constants. A repeat uses VASP. Our own scripts take slopes where runs give only forces or Berry phases, impose symmetry and sum rules, find the modes, and apply Gonze and Lee's formulas."}, "notes": ["Our DFT code calculated the response to a field and the vibrations at Γ by perturbation theory in PBE0, for the relaxed crystal."], "structure": {"cell": {"a": 6.471, "c": 5.089}, "sites": [["Cs", "2d", "1/3", "2/3", 0.3084], ["Hf", "1a", 0, 0, 0], ["F", "6i", 0.1493, 0.8507, 0.7821]], "relaxed_in": "PBE0", "starting_structure": "a measured one from the Crystallography Open Database"}, "values": {"electronic_permittivity": 2.12, "static_permittivity": 9.2, "refractive_index": 1.455, "birefringence": 0.021, "lowest_optical_vibration_at_Γ_in_cm⁻¹": 46, "highest_vibration_at_Γ_without_the_longitudinal_shift_in_cm⁻¹": 580, "highest_vibration_at_Γ_with_the_longitudinal_shift_in_cm⁻¹": 580}, "notes_on_the_results": {"notes": ["Electronic permittivity ε∞, with the ions held: 2.14 in the plane of a and b and 2.08 along c, with a mean of 2.12. Well below the gap and above the vibrations, the mean gives a refractive index of 1.455, and the birefringence is 0.021, with the lower index for a field along c.", "Born charges in e, as means over directions: Cs +1.33, Hf +4.34, F −1.17 (principal values −1.83, −0.90 and −0.78).", "Static permittivity, with the ions free and the cell held: 8.81 in the plane of a and b and 10.1 along c, with a mean of 9.23. Of the 7.11 that the ions add to the mean, 3.45 comes from the vibration at 63 cm⁻¹ (kinetic energy 52% Cs, 25% F and 24% Hf), 2.06 from that at 49 cm⁻¹ (52% Cs, 27% Hf and 20% F) and 0.63 from that at 200 cm⁻¹ (72% F and 28% Hf). The polar vibrations' mean frequency, weighted by what each adds and taken over inverse squares, is 63 cm⁻¹.", "Optical vibrations at Γ, without the longitudinal shift, in cm⁻¹: 46, 47, 49*, 60 (×2), 63* (×2), 63 (×2), 132* (×2), 146, 167*, 200* (×2), 232 (×2), 245, 460*, 465* (×2), 472 (×2), 580. Those marked * are infrared-active. The lowest one's kinetic energy is 100% Cs, and the highest one's 100% F. With the field that a long polar wave brings, the polar vibrations reach 527 cm⁻¹ at most, so the highest frequency is still the 580 of one that isn't polar."]}, "run_times": {"this_calculation": ["Our DFT code, PBE0 DFPT Γ-point phonons with their ground state (9 atoms, 60 k-points): 6.9 min on 32 vCPUs (AMD EPYC).", "Our DFT code, PBE0 single point (9 atoms, 18 k-points): 9 s on 16 vCPUs (AMD EPYC).", "Our DFT code, PBE0 DFPT permittivity and Born charges with their ground state (9 atoms, 18 k-points): 70 s on 16 vCPUs (Intel Xeon).", "Together these used 4.0 vCPU-hours."]}}